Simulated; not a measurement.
{"formula": "KOH", "space_group": "P2_1/c", "property": "Seebeck coefficient against doping and temperature", "of": {"carriers": "holes"}, "method": {"name": "Boltzmann equation at a constant relaxation time, on r²SCAN's bands with spin–orbit coupling", "program": "The DFT code and BoltzTraP2 26.3.1", "known_error": "In our only tests with gaps over 1 eV in r²SCAN, on three oxides and TiCoSb, whose gaps reach 2.2 eV, it fell short of all 14 measured coefficients, typically by a third."}, "notes": ["BoltzTraP2 interpolated the bands from 173 k-points that symmetry leaves distinct, and misses further points near the edges by about 1 meV.", "Each mass is that of one parabolic band with as many holes and the same conductivity or Seebeck coefficient.", "While one sign of carrier conducts, the coefficient depends on how the relaxation time changes with energy, and not on its length. The second set of values has scattering in proportion to the density of states, which in doped crystals missed measurements by more, nearly always falling short, and sometimes had the wrong sign.", "The highest power factor is sought among the dopings of 10¹⁷ to 10²¹ per cm³ that give the coefficient the carriers' own sign, and leave the Fermi level within 0.5 eV of the gap.", "Doping only moves the Fermi level in the static crystal's bands, which is crude at 10²¹ per cm³. Phonon drag and polarons are left out, and whether the crystal can be so doped or so heated isn't calculated.", "The remaining notes are on the crystal's structure and ground state.", "The gap in r²SCAN is typically 20 to 30% too narrow, by our tests."], "caution": "Some of these results are doubtful; see the notes after them.", "values": {"net_doping_per_cm3": [1e+18, 1e+19, 1e+20, 1e+21], "seebeck_coefficient_microvolt_per_K": {"300 K": [678, 479, 282, 93], "600 K": [737, 539, 340, 144], "900 K": [780, 582, 383, 188]}, "seebeck_coefficient_with_scattering_by_density_of_states_microvolt_per_K": {"300 K": [654, 456, 261, 79], "600 K": [714, 516, 318, 119], "900 K": [751, 553, 354, 155]}, "seebeck_coefficient_by_axis_microvolt_per_K": {"best conducting": {"300 K": [679, 481, 283, 94], "600 K": [734, 536, 338, 139], "900 K": [771, 573, 374, 176]}, "second": {"300 K": [676, 478, 280, 91], "600 K": [742, 543, 345, 153], "900 K": [794, 595, 398, 205]}, "third": {"300 K": [603, 405, 208, 45], "600 K": [749, 552, 361, 239], "900 K": [935, 737, 543, 374]}}, "conductivity_over_relaxation_time_1e18_per_ohm_m_s": {"300 K": [0.01, 0.1, 1.0, 9.4], "600 K": [0.0086, 0.086, 0.85, 7.6], "900 K": [0.0061, 0.061, 0.6, 5.3]}, "conductivity_over_relaxation_time_by_axis_1e18_per_ohm_m_s": {"best conducting": {"300 K": [0.02, 0.2, 2.0, 19], "600 K": [0.017, 0.17, 1.7, 15], "900 K": [0.012, 0.12, 1.2, 10]}, "second": {"300 K": [0.01, 0.1, 1.0, 9.3], "600 K": [0.0087, 0.087, 0.86, 7.8], "900 K": [0.0064, 0.064, 0.64, 5.7]}, "third": {"300 K": [0.00017, 0.0017, 0.015, 0.065], "600 K": [9.6e-05, 0.00095, 0.0092, 0.074], "900 K": [0.0001, 0.001, 0.01, 0.1]}}, "fermi_level_below_the_valence_band_top_eV": {"300 K": [-0.15, -0.09, -0.02, 0.07], "600 K": [-0.34, -0.22, -0.1, 0.05], "900 K": [-0.56, -0.39, -0.21, -0.01]}, "conductivity_mass_in_electron_masses": {"300 K": [2.8, 2.8, 2.8, 3.0], "600 K": [3.3, 3.3, 3.3, 3.7], "900 K": [4.6, 4.6, 4.7, 5.3]}, "seebeck_mass_in_electron_masses": {"300 K": [4.2, 4.2, 4.1, 3.3], "600 K": [3.3, 3.3, 3.3, 2.9], "900 K": [3.1, 3.1, 3.0, 2.9]}, "highest_power_factor_over_relaxation_time_1e10_W_per_m_K2_s": {"300 K": 11, "600 K": 17, "900 K": 19}, "doping_at_that_power_factor_per_cm3": {"300 K": 4e+20, "600 K": 6e+20, "900 K": 1e+21}, "seebeck_coefficient_at_that_power_factor_microvolt_per_K": {"300 K": 169, "600 K": 182, "900 K": 191}, "gap_of_these_bands_eV": 4.56}, "structure": {"cell": {"a": 5.607, "b": 3.966, "c": 7.843, "beta": 110.81}, "sites": [["K", "4e", 0.2202, 0.2486, 0.4307], ["O", "4e", 0.2889, 0.7309, 0.1992], ["H", "4e", 0.4319, 0.6128, 0.733]], "relaxed_in": "r²SCAN", "starting_structure": "a measured one, of the deuterated compound, from the Crystallography Open Database"}, "ground_state": {"method": "r²SCAN", "program": "dft", "energy_above_hull_meV_per_atom": 0, "magnetic_order": "none"}, "notes_on_the_results": {"notes": ["The bands have a gap of 4.56 eV, against a gap of 4.56 eV without spin–orbit coupling.", "Within 0.3 eV of their top, the valence bands have maxima at the zone-boundary point k = (0.5, 0, 0) (one valley) and at the zone-boundary point k = (0.5, 0, 0) (one valley, 0.27 eV lower). Here k is in the reciprocal axes of the conventional cell. Valleys with a barrier of under 15 meV between them count as one.", "The values without an axis are for grains of all orientations side by side. In so low a symmetry the axes are the conductivity's principal ones, which are found anew at each doping and temperature. It can conduct under 5% as well along the third as it does at best, so the coefficient there is of little use."]}, "run_times": {"this_property": ["r²SCAN+SOC single point with band energies, 3 runs (12 atoms, 60 k-points): from 9 s (bands at 72 k-points) to 11 s (bands at 101 k-points) on 16 vCPUs (AMD EPYC), summing to 29 s.", "BoltzTraP2, band interpolation and Boltzmann transport (12 atoms, 9 bands, 173 irreducible k-points): 6 s on 4 vCPUs (Intel Xeon).", "BoltzTraP2, band interpolation and search for valleys (12 atoms, 9 bands, 173 irreducible k-points): 3 s on 4 vCPUs (Intel Xeon).", "Together these used 8.3 vCPU-minutes."]}}